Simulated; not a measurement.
{"formula": "Hf5TiIn6", "space_group": "Immm", "property": "electric field gradients and quadrupole couplings", "method": {"name": "r²SCAN", "program": "dft", "known_error": "In our tests on 74 crystals, none a known magnet or with a U, 83 quadrupole couplings lay typically 10% from the measured ones, but small ones can be far off, and in four salts with nearly degenerate d orbitals Fe's Mössbauer splittings were mostly 1.6 to 3 times too large."}, "notes": ["The gradients are for atoms at rest. Vzz is the tensor's principal value of largest size. A coupling is the size of eQVzz/h, for the isotope's tabulated quadrupole moment Q (Stone, IAEA, INDC(NDS)-0833, 2021). A site's number counts its element's sites in the structure's order.", "Spin–orbit coupling is left out, which can move the gradients at and beside Hf and In. In our tests it moved some heavy elements' by next to nothing, and Bi's in Bi₂Se₃ by over half.", "The gradients are those of the magnetic state, whose order, uneven filling of the orbitals or slight distortion can give a site a gradient or an asymmetry that the structure's symmetry forbids. Where it makes a site's atoms differ, the largest is given. An NQR line leaves out the hyperfine field of that order, which would split it.", "The remaining notes are on the crystal's structure and ground state.", "r²SCAN can give a metal moments that are too large, or that the real one lacks, and can choose the wrong order."], "caution": "Some of these results are doubtful; see the notes after them.", "structure": {"cell": {"a": 4.354, "b": 8.854, "c": 13.068}, "sites": [["Hf", "2a", 0, 0, 0], ["Hf", "4i", 0, 0, 0.3358], ["Hf", "4j", 0.5, 0, 0.1666], ["Ti", "2d", 0.5, 0, 0.5], ["In", "4h", 0, 0.2472, 0.5], ["In", "8l", 0, 0.2515, 0.1655]], "relaxed_in": "r²SCAN", "starting_structure": "a calculated one from the Alexandria database"}, "values": {"sites": {"Hf1": {"Vzz_1e21_V_per_m2": 15.4, "asymmetry": 0.08, "isotope": "177Hf", "quadrupole_coupling_size_MHz": 1255, "highest_NQR_line_MHz": 269}, "Hf2": {"Vzz_1e21_V_per_m2": 13.8, "asymmetry": 0.01, "isotope": "177Hf", "quadrupole_coupling_size_MHz": 1121, "highest_NQR_line_MHz": 240}, "Hf3": {"Vzz_1e21_V_per_m2": 15.7, "asymmetry": 0.07, "isotope": "177Hf", "quadrupole_coupling_size_MHz": 1277, "highest_NQR_line_MHz": 274}, "Ti": {"Vzz_1e21_V_per_m2": 3.31, "asymmetry": 0.2, "isotope": "49Ti", "quadrupole_coupling_size_MHz": 19.8, "highest_NQR_line_MHz": 4.22}, "In1": {"Vzz_1e21_V_per_m2": -13.8, "asymmetry": 0.18, "Vzz_axis": "along b", "isotope": "115In", "quadrupole_coupling_size_MHz": 258, "highest_NQR_line_MHz": 42.8}, "In2": {"Vzz_1e21_V_per_m2": -14.0, "asymmetry": 0.11, "Vzz_axis": "along b", "isotope": "115In", "quadrupole_coupling_size_MHz": 262, "highest_NQR_line_MHz": 43.6}}}, "ground_state": {"method": "r²SCAN", "program": "dft", "energy_above_hull_meV_per_atom": 4, "magnetic_order": "antiferromagnetic"}, "notes_on_the_results": {"notes": ["By Löwdin's projections, In1's p orbital along the axis of Vzz holds 0.97 electrons, and the two across it 0.73 each on average; In2's p orbital along the axis of Vzz holds 0.96 electrons, and the two across it 0.72 each on average. These counts move charge from anions to cations, so they compare only between sites with like neighbours, and to about 0.03 electron. In our tests such counts followed large changes of a gradient, but not always those of about 10%.", "At Hf1, Hf2, Hf3 and Ti, a coarser mesh of k-points may change the gradient by up to a quarter, or by 0.04 × 10²¹ V/m² where it is small."]}, "run_times": {"this_property": ["r²SCAN single point with electric field gradients, 2 runs (24 atoms, spin-polarised): 2.4 min (192 k-points) and 3.6 min (384 k-points) on 16 vCPUs (AMD EPYC).", "r²SCAN single point (24 atoms, 200 k-points, spin-polarised): 1.8 min on 16 vCPUs (AMD EPYC).", "Together these used 2.1 vCPU-hours."]}}